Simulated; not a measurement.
{"formula": "CeCoGe3", "space_group": "I4mm", "property": "magnetic ordering temperature, exchange couplings and magnons", "method": {"name": "r²SCAN linear response, with a classical Monte Carlo", "program": "The DFT code and UppASD 6.0.2"}, "notes": ["The spins are turned slightly, with all the electrons free to relax, and the energy is mapped on E = −Σ J e·e over pairs of unit vectors, so a positive J favours parallel spins.", "The response is on a k-mesh of 540 points, with 112 empty bands and a smearing of 0.1 eV.", "The Curie–Weiss temperature is much rougher than an ordering temperature, and can have the wrong sign where couplings compete.", "The remaining notes are on the crystal's structure and ground state.", "r²SCAN leaves the 4f electron of trivalent Ce at the Fermi level, which can make an insulator a metal. A partly filled 4f shell has several states in r²SCAN, and a calculation can end in one that is up to 0.1 eV per atom above the lowest.", "r²SCAN can give a metal moments that are too large, or that the real one lacks, and can choose the wrong order."], "caution": "Some of these results are doubtful; see the notes after them.", "values": {"neel_temperature_K": null}, "structure": {"cell": {"a": 4.298, "c": 9.782}, "sites": [["Ce", "2a", 0, 0, 0], ["Co", "2a", 0, 0, 0.333], ["Ge", "2a", 0, 0, 0.5658], ["Ge", "4b", 0, 0.5, 0.2401]], "relaxed_in": "r²SCAN", "starting_structure": "a measured one from the Crystallography Open Database"}, "measured": ["The measured magnetic order of its Ce atoms is antiferromagnetic, in a two-up two-down pattern, k = (0, 0, 1/2), at 2 K, by neutron diffraction, on a single crystal (Smidman et al., Physical Review B, 2013).", "The measured Néel temperature of its Ce atoms is 21 K, from the heat capacity (quoted by Kimura and Bonalde, arXiv:1201.1648, 2012).", "A real order can be non-collinear, or repeat over a longer distance than any of the few arrangements that are calculated."], "ground_state": {"method": "r²SCAN", "program": "dft", "energy_above_hull_meV_per_atom": 0, "magnetic_order": "antiferromagnetic"}, "notes_on_the_results": {"notes": ["Because of the f moments of Ce, none of the figures below is given as a value.", "In this calculation it is a metal. Its spins are Ce 0.87 μB, with what they induce around them. Spin–orbit coupling is left out, and the functional describes the f moments of Ce badly, so what follows may be far from the truth.", "The chief couplings in meV, each with the first atom's number of such neighbours and how their spins lie: Ce–Ce +0.24 (2 at 4.30 Å, parallel), +0.16 (2 at 4.30 Å, opposed), +0.48 (8 at 5.76 Å, half opposed), −1.66 (4 at 6.08 Å, opposed), −0.10 to −0.05 (16 at 8.37 Å, half opposed), −0.47 (4 at 8.60 Å, parallel), +0.26 (8 at 10.35 Å, half opposed). They are chosen by strength, number and nearness, and the strongest left out is Ce–Ce −0.42 (2 at 9.78 Å, opposed).", "All of one atom's couplings add up to: Ce +6.16 meV. In such a sum each counts as positive where it favours this order. The model fades them out between 7 and 14 Å, and each sum is of the faded ones, though the chief couplings are given whole. Pairs that the crystal's symmetry relates have different couplings in this order, which no Heisenberg model on a rigid lattice would give. The couplings are therefore averaged for all but the magnons, and then add up to: Ce +5.63 meV. In the model, parallel spins lie 4.9 meV per spin above this order, with the structure held.", "This order isn't quite stable in the model, but cooling it in UppASD finds nothing that is lower by a thousandth of its energy.", "In a classical Monte Carlo (UppASD) it orders at 12 K, against 22 K in mean field. Moments this small change their size as they turn, which the model leaves out, so the temperatures may be wrong by a factor of two or more. Couplings that oppose this order cancel 48% of those that favour it. The Monte Carlo's figure is sensitive to errors in that share. The Curie–Weiss temperature is −16 K.", "Magnons, by UppASD's linear spin-wave theory without anisotropy: their band is 17 meV wide, and long waves travel at 7.4 km/s in the fastest direction and 5.1 in the slowest. The higher magnons would be broadened by the electrons' spin flips."]}, "run_times": {"this_property": ["r²SCAN single point (10 atoms, 100 k-points, spin-polarised, light settings): 72 s on 4 vCPUs (AMD EPYC).", "r²SCAN single point with exchange couplings (10 atoms, 540 k-points, spin-polarised): 24 min on 32 vCPUs (AMD EPYC).", "UppASD, classical Heisenberg Monte Carlo temperature scan with the model's ground state and spin waves (2 spins and 142 couplings per cell, supercells of some thousands of spins): 36 s on 16 vCPUs (AMD EPYC).", "Together these used 13 vCPU-hours."]}}